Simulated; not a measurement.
{"formula": "CaRu2P2", "space_group": "I4/mmm", "property": "orbital make-up of the electronic states", "method": {"name": "r²SCAN, with Löwdin's projections of the states", "program": "our DFT code", "known_error": "In our tests on 61 crystals, our DFT code and VASP agreed within 0.05 eV on a centre and 1 point on a share nine times in ten, but another choice of orbitals often changes a share by 10 to 60% of itself, and typically moves a centre by 0.1 eV, or by 0.3 for an early metal's d and 0.7 for a metal's p."}, "notes": ["Our DFT code projects the states on free atoms' orbitals, made orthogonal by Löwdin's method, and our own script averages over energy, so counts and shares are approximate.", "A shell's centre is the mean energy of the middle 80% of its filled states, over all its element's atoms, and its marks are the means around their 10% and 90% points. Its count includes its share of the bonds, so a formally empty shell has one too.", "Energies are from the Fermi level, and states are counted down to −12 eV, or −17 for P 3p. A shell may have gaps between its marks, so its centre is a mean and needn't be a level. Weight in a distant band can pull a mark far out, and the centre too.", "Densities of states are of both spins, and are converged to about 5%, except beside narrow peaks and in dips. Those at the Fermi level are averaged over about 0.1 eV, so beside a steep edge they take in its tail.", "The rest of the states lies in shells that aren't named, such as most elements' outer s, or in no orbital, as between the atoms. Most metals' empty p shells aren't projected on, so their neighbours' counts and shares take in part of that weight.", "The empty d shell of Ca is projected on for the shares, and not for the counts.", "The d shell of Ca is wide enough to take in part of the neighbours' states, so its weight at the Fermi level can be too high."], "structure": {"cell": {"a": 4.046, "c": 9.887}, "sites": [["Ca", "2a", 0, 0, 0], ["Ru", "4d", 0, 0.5, 0.25], ["P", "4e", 0, 0, 0.365]], "relaxed_in": "r²SCAN", "starting_structure": "a calculated one from the Materials Project"}, "values": {"filled_shells": {"Ru 4d": {"electrons_per_atom": 7.5, "centre_eV": -3.13, "lower_mark_eV": -6.0, "upper_mark_eV": -1.0}, "P 3p": {"electrons_per_atom": 3.5, "centre_eV": -5.07, "lower_mark_eV": -6.8, "upper_mark_eV": -2.3}}, "states_at_the_fermi_level_per_eV_per_atom": 0.25, "mean_states_per_eV_per_atom_in_ranges_from_the_fermi_level": {"−1.5 to 0 eV": 0.5, "−0.3 to 0 eV": 0.27, "0 to 0.3 eV": 0.25, "0 to 1.5 eV": 0.47}, "shares_at_the_fermi_level_percent": {"Ru 4d": 48, "P 3p": 21, "Ca 3d": 12, "the rest": 19}, "states_at_the_fermi_level_per_eV_per_atom_of_its_element": {"Ca 3d": 0.15, "Ru 4d": 0.3, "P 3p": 0.13}}, "ground_state": {"method": "r²SCAN", "program": "our DFT code", "energy_above_hull_meV_per_atom": 0, "magnetic_order": "none"}, "notes_on_the_results": {"notes": ["Within 1.5 eV of the Fermi level the density of states, per eV and atom and averaged over about 0.1 eV, is highest (1.06) at +1.35 eV. Within 1.5 eV of the Fermi level it is lowest (0.25) at +0.10 eV."]}, "run_times": {"this_property": ["Our DFT code, r²SCAN single point with density of states, 2 runs (5 atoms, 10×10×10 k-mesh, 18×18×18 k-mesh for the density of states): 23 to 24 s each on 4 vCPUs (AMD EPYC).", "Of these, the runs added for the analysis of the shells used 92 vCPU-seconds.", "Of these, the runs added for the analysis of the Fermi level used 96 vCPU-seconds."]}}